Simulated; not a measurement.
{"formula": "SrPbGeO5", "space_group": "C2/c", "property": "band gap", "method": {"name": "HSE06, without phonons or spin–orbit coupling, but for the values that name the coupling", "program": "dft", "known_error": "In our tests on 31 oxides and halides of Zn, Cd, Ga, In, Ge, Sn or Sb, HSE06's gap was nearly always narrower than the measured one, by 0.55 eV on average."}, "notes": ["The change that spin–orbit coupling makes to the gap is from HSE06 made self-consistent with it.", "Coordinates of k are in the reciprocal axes of the conventional cell."], "structure": {"cell": {"a": 7.026, "b": 9.586, "c": 7.42, "beta": 113}, "sites": [["Sr", "4e", 0, 0.3414, 0.25], ["Pb", "4a", 0, 0, 0], ["Ge", "4e", 0, 0.6846, 0.25], ["O", "4e", 0, 0.0895, 0.25], ["O", "8f", 0.1128, 0.2119, 0.6214], ["O", "8f", 0.1734, 0.4305, 0.9237]], "relaxed_in": "r²SCAN", "starting_structure": "a calculated one from the Alexandria database"}, "values": {"band_gap_eV": 2.82, "gap_type": "indirect", "valence_top_at": "zone-boundary point k = (0.5, 0.5, 0)", "conduction_bottom_at": "Γ", "least_direct_gap_eV": 3.11, "least_direct_gap_at": "Γ", "band_gap_with_spin_orbit_eV": 2.83, "least_direct_gap_with_spin_orbit_eV": 3.13}, "ground_state": {"method": "r²SCAN", "program": "dft", "energy_above_hull_meV_per_atom": 0, "band_gap_eV": 1.93, "band_gap_with_spin_orbit_eV": 1.94, "magnetic_order": "none"}, "run_times": {"this_property": ["HSE06 single point with band energies, 2 runs (16 atoms): 22 s (3×3×3 k-mesh, bands at 1 k-point) and 30 s (45 k-points, bands at 6 k-points) on 16 vCPUs (AMD EPYC).", "HSE06+SOC single point with band energies (16 atoms, 3×3×3 k-mesh, bands at 1 k-point): 2.5 min on 16 vCPUs (AMD EPYC).", "Together these used 54 vCPU-minutes."]}}